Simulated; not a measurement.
{"formula": "ZnTe", "space_group": "P-3m1", "property": "electric field gradients and quadrupole couplings", "method": {"name": "r²SCAN+rVV10", "program": "dft", "known_error": "In our tests on 74 crystals, 83 quadrupole couplings of various elements lay typically 10% from the measured ones, and within 25% four times in five, though small ones can be far off."}, "notes": ["The gradients are for atoms at rest. Vzz is the tensor's principal value of largest size. A coupling is the size of eQVzz/h, for the isotope's tabulated quadrupole moment Q (Stone, IAEA, INDC(NDS)-0833, 2021).", "Spin–orbit coupling is left out, which can move the gradients at and beside Te. In our tests it moved some heavy elements' by next to nothing, and Bi's in Bi₂Se₃ by over half.", "The remaining notes are on the crystal's structure and ground state.", "The gap in r²SCAN+rVV10 is typically 20 to 30% too narrow, by our tests.", "With spin–orbit coupling a gap in r²SCAN+rVV10 is usually too narrow, so it needn't be nearer the real one than the gap without."], "structure": {"cell": {"a": 4.269, "c": 7.158}, "sites": [["Zn", "2d", "1/3", "2/3", 0.1275], ["Te", "2d", "1/3", "2/3", 0.7391]], "relaxed_in": "r²SCAN+rVV10", "starting_structure": "a calculated one from the Alexandria database"}, "values": {"sites": {"Zn": {"Vzz_1e21_V_per_m2": 1.28, "asymmetry": 0.0, "Vzz_axis": "along c (towards a neighbouring Te)", "isotope": "67Zn", "quadrupole_coupling_size_MHz": 3.76, "highest_NQR_line_MHz": 1.13}, "Te": {"Vzz_1e21_V_per_m2": 1.04, "asymmetry": 0.0}}}, "ground_state": {"method": "r²SCAN+rVV10", "program": "dft", "energy_above_hull_meV_per_atom": 106, "magnetic_order": "none"}, "notes_on_the_results": {"notes": ["The remaining notes are on the crystal's structure and ground state.", "The crystal lies 106 meV per atom above another structure of this formula, a measured one (COD 1540181) in space group F-43m."]}, "run_times": {"this_property": ["r²SCAN+rVV10 single point with electric field gradients (4 atoms, 450 k-points): 9 s on 4 vCPUs (AMD EPYC)."]}}